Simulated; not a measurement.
{"formula": "Mg3Au5", "space_group": "Cmmm", "property": "Mössbauer parameters", "of": {"nucleus": "197Au"}, "method": {"name": "r²SCAN", "program": "dft", "known_error": "Those of linear gold(I) were 11 to 38% too small, and those of square-planar gold(III) up to 1.9 mm/s off, most of all where the measured one is near zero."}, "notes": ["Spin–orbit coupling is left out, which can move the gradients at and beside Au. In our tests it moved some heavy elements' by next to nothing, and Bi's in Bi₂Se₃ by over half.", "Where the asymmetry is near 1, the signs and Vzz's axis say little.", "The line was fitted to shifts from −1.47 to +2.45 mm/s, so one outside that range may be further off."], "caution": "Some of these results are doubtful; see the notes after them.", "values": {"sites": {"Au1": {"isomer_shift_mm_per_s": null, "quadrupole_splitting_mm_per_s": 1.65, "Vzz_1e21_V_per_m2": 15.2, "asymmetry": 0.35, "Vzz_axis": "along c"}, "Au2": {"isomer_shift_mm_per_s": null, "quadrupole_splitting_mm_per_s": -1.9, "Vzz_1e21_V_per_m2": -16.0, "asymmetry": 0.85, "Vzz_axis": "towards a neighbouring Au"}, "Au3": {"isomer_shift_mm_per_s": null, "quadrupole_splitting_mm_per_s": 0.24, "Vzz_1e21_V_per_m2": 2.24, "asymmetry": 0.29, "Vzz_axis": "along b"}}}, "structure": {"cell": {"a": 7.491, "b": 8.447, "c": 4.401}, "sites": [["Mg", "2a", 0, 0, 0], ["Mg", "4j", 0, 0.283, 0.5], ["Au", "2b", 0.5, 0, 0], ["Au", "4e", 0.25, 0.25, 0], ["Au", "4h", 0.2092, 0, 0.5]], "relaxed_in": "r²SCAN", "starting_structure": "a calculated one, made by putting other elements into a structure from the Materials Project or the Crystallography Open Database and relaxing it with the learned potential PET-OMat"}, "ground_state": {"method": "r²SCAN", "program": "dft", "energy_above_hull_meV_per_atom": 13, "magnetic_order": "none"}, "notes_on_the_results": {"notes": ["The parameters are for atoms at rest. Velocities are for the γ ray of 77.3 keV. The splitting has the sign of eQVzz, for the ground level's tabulated quadrupole moment Q of +547 mb (Stone, IAEA, INDC(NDS)-0833, 2021). A site's number counts its element's sites in the structure's order.", "At Au1 the isomer shift comes out as +1.10 mm/s.", "At Au2 the isomer shift comes out as +2.78 mm/s.", "At Au3 the isomer shift comes out as +3.13 mm/s.", "At Au3, a coarser mesh of k-points changes the quadrupole splitting by 0.05 mm/s.", "By Löwdin's projections in the DFT code, Au1's d orbitals hold 9.79 electrons, and dxy + dx²−y² − (dxz + dyz)/2 − dz² is −0.02, with z along the axis of Vzz; Au2's d orbitals hold 9.81 electrons, and dxy + dx²−y² − (dxz + dyz)/2 − dz² is +0.02, with z along the axis of Vzz; Au3's d orbitals hold 9.82 electrons, and dxy + dx²−y² − (dxz + dyz)/2 − dz² is −0.01, with z along the axis of Vzz. These counts move charge from anions to cations, so they compare only between sites with like neighbours, and to about 0.03 electron. A positive imbalance makes Vzz more positive, but uneven p orbitals, which aren't counted, often outweigh it.", "The isomer shift is against a source in Pt, from the density at the nucleus by a straight line that is fitted to the measured shifts of 12 sites. It misses those by nearly a fifth of their range, so the shift isn't given as a value.", "The remaining notes are on the crystal's structure and ground state.", "Another structure of this formula, one built by analogy with a form of Mg₃Ag₅, in space group P4/mmm, lies 11 meV per atom below the crystal."]}, "run_times": {"this_property": ["r²SCAN single point with electric field gradients (8 atoms, 2,880 k-points): 70 s on 4 vCPUs (Intel Xeon).", "r²SCAN single point with electric field gradients on a coarser k-mesh as a check (8 atoms, 1,440 k-points): 2.6 min on 4 vCPUs (Intel Xeon).", "r²SCAN single point (8 atoms, 686 k-points): 30 s on 4 vCPUs (AMD EPYC).", "Together these used 17 vCPU-minutes."]}}